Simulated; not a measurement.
{"formula": "YZnSn2", "space_group": "P4/nmm", "property": "dilute substitutional solute", "of": {"solute": "Al"}, "method": {"name": "r²SCAN supercell, relaxed in a fixed cell and corrected for its strain", "program": "dft", "known_error": "In pure non-magnetic metals, plain r²SCAN missed 22 measured heats of solution by 0.13 eV on average and up to 0.5, 32 changes of volume by 0.6 Å³ and up to 3.8, with transition metals' the worst, and 18 bindings with a vacancy by 0.07 eV and up to 0.2, and all three heats at saturation were 0.3 to 0.7 eV too high; no compound was checked."}, "notes": ["One atom of Al took the place of one of Zn or Sn or Y in a supercell of 48 atoms that repeats every 9.7 Å, and the atoms were relaxed in the fixed cell. Each of four unlike sites was calculated.", "An element's sites are numbered in the order in which the structure lists them.", "The values leave out spin–orbit coupling.", "The remaining notes are on the crystal's structure and ground state.", "r²SCAN puts grey tin, the reference for Sn, about 0.1 eV per atom too far below white tin, the metal (against the real difference in Mehl et al., arXiv:2010.07168). So a metal's formation energy can be about 0.1 eV too high for each Sn atom, as our fit to measured intermetallics also finds, with a wide scatter. That changes its energy above the hull only where elemental Sn is a competing phase."], "structure": {"origin_choice": 2, "cell": {"a": 4.334, "c": 9.9}, "sites": [["Y", "2c", 0.25, 0.25, 0.2497], ["Zn", "2a", 0.75, 0.25, 0], ["Sn", "2b", 0.75, 0.25, 0.5], ["Sn", "2c", 0.25, 0.25, 0.8224]], "relaxed_in": "r²SCAN", "starting_structure": "a calculated one from the Materials Project"}, "values": {"heat_of_solution_from_its_element_eV": null, "heat_of_solution_at_saturation_eV": null, "change_of_volume_Å3_per_solute_atom": null}, "ground_state": {"method": "r²SCAN", "program": "dft", "energy_above_hull_meV_per_atom": 32, "magnetic_order": "none"}, "notes_on_the_results": {"notes": ["With the Al on Sn1, a check fails. One Zn lies 8.5 Å away, about as far as the supercell reaches, yet its bond to one Zn, which is 6.6 Å from the defect, goes from 3.06 to 3.33 Å. So the distortion may be that of the defect and its copies together, and a lone one's may differ. So the numbers below are only as calculated, and none counts as a value.", "Its heat of solution on Zn is −0.04 eV, counted from fcc Al (space group Fm-3m), so dissolving it gives off heat. By these energies the host lies above a mixture of other phases, and so can't grow in equilibrium. The conditions that those would set stand in for its growth, and of them the one that favours the solute most is taken, with a chemical potential, counted from the element at 0 K, of −0.14 eV for Zn, in equilibrium with elemental Sn, solid YZnSn from the Materials Project and solid Y₂Sn₅ (structure by analogy). The heat would be 0.15 eV on Sn2, 0.46 eV on Sn1 and 1.53 eV on Y, in the growth that favours each. So those differences needn't be site preferences. The Al prefers the site of Zn to that of Sn2 by 0.19 eV where the host is grown poorest in Zn or Sn, and the site of Zn to that of Sn2 by 0.14 eV where it is poorest in Y. At saturation the heat on Zn is 0.04 eV, with chemical potentials, counted from the elements at 0 K, of −0.07 eV for Al and −0.14 eV for Zn, in equilibrium with elemental Sn, solid YZnSn from the Materials Project, solid YZn₂Al₂ (structure by analogy) and solid Y₂Sn₅ (structure by analogy). That heat depends on how stable solid YZn₂Al₂ and solid Y₂Sn₅ really are, for which only a predicted structure was used. The higher the heat at saturation, the less dissolves. The host lies 32 meV per atom above its competing phases of other formulas, and is taken as level with them for the chemical potentials, which is a convention: setting them by the host and some of those phases could move a heat by many times that much.", "With the Al on Zn, relaxing moves the nearest atoms: 4 Sn by between 0.01 Å inwards and 0.19 Å outwards; 4 Zn by between 0.18 Å inwards and 0.05 Å outwards; 4 Y by 0.04 Å outwards on average. The Al ends 0.10 Å off the site, and as nearest neighbours has 4 Zn at 2.80 to 3.20 Å, 4 Sn at 2.84 to 2.91 Å and 4 Y at 3.27 to 3.39 Å. By the cell's stress and the host's bulk modulus, each atom of Al would swell the crystal by 0.9 Å³, or 4% of a mean atom's volume. The solute is set against the supercell relaxed without it, which lies 0.02 eV above the undistorted crystal. This state has no moments, and no run started with one on the solute.", "On Sn2 the Al would change the volume by −5.1 Å³, ends 0.58 Å off the site, and has 4 Zn at 2.77 Å and 4 Y at 3.11 Å. On Y it would change the volume by +2.2 Å³, ends 1.03 Å off the site, and has 5 Sn at 2.70 to 3.12 Å.", "No site between the atoms was calculated. Each cell was relaxed again after the Al had been pushed 0.3 Å off its place, so that no symmetry could hold it. That gained no more than 0.02 eV. A lower form may still have been missed. Zero-point motion and the entropy of vibrations are left out."]}, "run_times": {"this_property": ["Choice of a supercell: 2 s on 16 vCPUs (AMD EPYC).", "r²SCAN single point, 11 runs: from 23 s (8 atoms, 864 k-points) to 4.9 min (48 atoms, 144 k-points) on 16 vCPUs (AMD EPYC), summing to 32 min.", "r²SCAN relaxation in a fixed cell, 12 runs (48 atoms, 18 k-points): from 53 s (5 steps) to 2.8 min (9 steps) on 16 vCPUs, summing to 18 min.", "Together these used 13 vCPU-hours.", "Its runs, timed or not, include those on the perfect crystal, but not any shared ones behind its elements' energies and its competing phases."]}}